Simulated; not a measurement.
{"formula": "Rb3Cu2Br5Cl2", "space_group": "I4/mmm", "property": "relaxed structure and formation energy", "method": {"name": "r²SCAN+rVV10", "program": "dft"}, "notes": ["A learned potential took the relaxation's first steps, and DFT finished it. No distortion of lower symmetry was looked for, except any that an order of spins or orbitals brings, so the crystal may be unstable against one.", "The hull is built from a list of measured and predicted phases of these elements, in the same method. Most of those were relaxed by a learned potential and then loosely by DFT, which in a few left the potential's cell as it was.", "In our tests the cohesive energies of 22 transition metals missed by 0.4 eV per atom on average, and a compound carries its elements' errors in proportion.", "The states at the Fermi level are averaged over about 0.1 eV.", "A label such as Rb1 counts that element's sites, in the structure's order.", "The formation energy is relative to bcc Rb, fcc Cu, solid Br₂ and Cl₂ molecules.", "Our list of phases has no other structure of this formula, so none was compared."], "caution": "Some of these results are doubtful; see the notes after them.", "values": {"formation_energy_eV_per_atom": -1.307, "energy_above_hull_meV_per_atom": 33, "cohesive_energy_eV_per_atom": 3.04, "band_gap_eV": 0.0, "states_at_fermi_level_per_eV_per_atom": 0.21, "unenhanced_sommerfeld_coefficient_mJ_per_K2_per_mol_of_atoms": 0.5, "density_g_per_cm3": 4.19, "volume_Å3_per_atom": 28.18, "magnetic_order": "none", "dimensions_of_bonding": 3, "is_polar": false, "nearest_neighbours_Å": {"Cu–Cl": 2.37, "Cu–Br": 2.56, "Rb–Cl": 3.23, "Rb–Br": 3.45}, "neighbours": {"Rb1": "12 Br (8 at 3.54 and 4 at 3.62 Å) [RbBr₁₂ cuboctahedron]", "Rb2": "5 Cl (1 at 3.23 and 4 at 3.62 Å) and 4 Br at 3.45 Å", "Cu": "1 Cl at 2.37 Å and 5 Br at 2.56 Å [CuClBr₅ octahedron]", "Br1": "2 Cu at 2.56 Å (180° apart) and 4 Rb at 3.62 Å", "Br2": "2 Cu at 2.56 Å (175° apart) and 4 Rb (2 at 3.45 and 2 at 3.54 Å)", "Cl": "1 Cu at 2.37 Å and 5 Rb (1 at 3.23 and 4 at 3.62 Å)"}, "lowest_mixture_of_other_formulas": [{"formula": "Rb2CuBr2Cl2", "space_group": "Cmce", "share_of_atoms": 0.583, "formation_energy_eV_per_atom": -1.53, "structure_is_from": "the Materials Project"}, {"formula": "RbCuBr3", "space_group": "I4/mcm", "share_of_atoms": 0.417, "formation_energy_eV_per_atom": -1.071, "structure_is_from": "OQMD"}], "energy_above_that_mixture_meV_per_atom": 33}, "structure": {"cell": {"a": 5.116, "c": 25.839}, "sites": [["Rb", "2a", 0, 0, 0], ["Rb", "4e", 0, 0, 0.1843], ["Cu", "4e", 0, 0, 0.4008], ["Br", "2b", 0, 0, 0.5], ["Br", "8g", 0, 0.5, 0.0946], ["Cl", "4e", 0, 0, 0.3092]], "relaxed_in": "r²SCAN+rVV10", "before_relaxation": {"source": "a calculated one from the Alexandria database", "space_group": "I4/mmm", "cell": {"a": 5.233, "c": 26.288}, "sites": [["Rb", "2a", 0, 0, 0], ["Rb", "4e", 0, 0, 0.184], ["Cu", "4e", 0, 0, 0.4006], ["Br", "2b", 0, 0, 0.5], ["Br", "8g", 0, 0.5, 0.0946], ["Cl", "4e", 0, 0, 0.3101]]}}, "notes_on_the_results": {"notes": ["Through its 5 Br and 1 Cl, Cu shares corners with 5 Cu (Cu–Br–Cu 175 to 180°). That count leaves out Rb.", "No lower state came from starting with parallel or opposed spins.", "Its electrons could fill whole bands, but these overlap the next by at least 1.72 eV.", "By the formula's charges, there are holes on its Cu or its anions, which r²SCAN+rVV10 may spread too far. So the real crystal may have moments or a gap, as most other salts with such holes do in our calculations."], "on_the_method": {"known_error": "On compounds with a large volume per atom in our tests, it missed measured formation enthalpies by 0.06 eV per atom and volumes by 1.7% on average. Its competing phases and elements may have used any of our builds. Put on one zero, their energies agreed within 0.13 meV per atom in nine of ten, but about one magnetic run in fifty ended in another state."}}, "run_times": {"relaxation_and_ground_state": ["The learned potential PET-MAD, first guess at the structure, which DFT may not use (12 atoms): 11 s on 4 vCPUs (AMD EPYC).", "r²SCAN+rVV10 single point, 10 runs (12 atoms): from 10 s (25 k-points, spin-polarised) to 25 s (100 k-points, spin-polarised, light settings) on 4 vCPUs, summing to 2.5 min.", "r²SCAN+rVV10 single point, 8 runs (24 atoms, spin-polarised, light settings): from 11 s (64 k-points) to 36 s (100 k-points) on 16 vCPUs, summing to 3.0 min.", "r²SCAN+rVV10 relaxation (12 atoms, 100 k-points, 5 steps): 14 s on 16 vCPUs (Intel Xeon).", "r²SCAN+rVV10 single point with band energies (12 atoms, 128 k-points, bands at 91 k-points): 8 s on 16 vCPUs (AMD EPYC).", "Together these used 65 vCPU-minutes."]}}